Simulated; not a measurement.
{"formula": "U2SiO8·2H2O", "space_group": "Fddd", "property": "phonon spectrum", "method": {"name": "harmonic phonons by finite displacements in r²SCAN", "program": "The DFT code for the forces and phonopy 4.13 for the interpolation, with our own scripts for the force constants and sums", "known_error": "In our tests of r²SCAN on insulators without moments, the highest optical frequency at Γ, without any longitudinal shift, was typically 1.3% from the measured one (91 crystals) and the entropy at 298 K 1.2% (62), with nine in ten within about 6 and 4%, but one soft polar mode was 30% too low."}, "notes": ["The force constants are from frozen waves at 5 distinct wavevectors, on a superlattice that is at least 13 Å across.", "The LO–TO splitting is from Born charges and ε∞ found by perturbation theory with r²SCAN.", "The optical frequencies at Γ are without the shift of the longitudinal modes.", "The sums over the modes are given whether or not the crystal survives to each temperature, and leave out anharmonicity and thermal expansion.", "An instability between the calculated wavevectors could be missed, as could a weak one to a uniform strain.", "The Debye temperature is that of a Debye spectrum with the same mean frequency, and can lie far from the usual one, which rests on the sound waves.", "The dispersion's lines are in the reciprocal axes of the conventional cell, and run from Γ up to the wave that doubles the primitive cell. A point with * is interpolated, which is least sure for the lowest branches, and can make a real mode imaginary. At ζ = 0 the longitudinal modes have their shift for that direction. Only the lowest and the highest modes are listed, and … stands for the rest.", "Wavevectors q are in the reciprocal axes of the conventional cell. After ≡ comes the shortest equivalent one.", "The vibrations are calculated without spin–orbit coupling, which can shift them with such heavy atoms.", "The remaining notes are on the crystal's structure and ground state.", "Where empty 5f levels set the gap, that in r²SCAN can be far narrower than a hybrid functional's, and we haven't tested it against measurement.", "With spin–orbit coupling a gap in r²SCAN is usually too narrow, so it needn't be nearer the real one than the gap without."], "structure": {"origin_choice": 2, "cell": {"a": 8.092, "b": 11.398, "c": 18.774}, "sites": [["U", "16g", 0.125, 0.125, 0.2938], ["H", "32h", 0.0365, 0.0935, 0.4505], ["Si", "8a", 0.125, 0.125, 0.125], ["O", "16g", 0.125, 0.125, 0.4212], ["O", "32h", 0.023, 0.0443, 0.0682], ["O", "32h", 0.0629, 0.2915, 0.5447]], "relaxed_in": "r²SCAN", "starting_structure": "a measured one from the Crystallography Open Database"}, "values": {"has_imaginary_modes": false, "highest_frequency_cm-1": 3680, "optical_frequencies_at_gamma_cm-1": [45, 57, 60, 62, 89, 100, 102, 104, 107, 108, 111, 112, 112, 130, 130, 137, 146, 146, 159, 165, 166, 168, 171, 188, 198, 201, 213, 224, 236, 237, 242, 242, 247, 249, 249, 252, 266, 271, 272, 275, 279, 288, 290, 295, 302, 304, 321, 357, 368, 371, 380, 394, 401, 434, 443, 446, 466, 483, 489, 501, 503, 543, 552, 560, 564, 565, 572, 580, 586, 593, 594, 796, 800, 813, 819, 828, 840, 850, 875, 878, 882, 898, 900, 901, 905, 943, 1024, 1528, 1529, 1551, 1560, 3568, 3568, 3577, 3584, 3646, 3646, 3654, 3654], "highest_longitudinal_frequency_at_gamma_cm-1": 3680, "frequencies_at_zone_boundary_cm-1": {"q = (0, 0, 1)": [31, 31, 44, 44, 57, 57, 75, 75, 97, 97, 102, 102, 114, 114, 120, 120, 127, 127, 135, 135, 149, 149, 158, 158, 178, 178, 195, 195, 211, 211, 232, 232, 236, 236, 247, 247, 250, 250, 258, 258, 270, 270, 273, 273, 299, 299, 311, 311, 320, 320, 370, 370, 375, 375, 401, 401, 432, 432, 471, 471, 478, 478, 496, 496, 547, 547, 566, 566, 568, 568, 588, 588, 605, 605, 799, 799, 822, 822, 824, 824, 866, 866, 879, 879, 898, 898, 903, 903, 1014, 1014, 1528, 1528, 1557, 1557, 3568, 3568, 3587, 3587, 3646, 3646, 3654, 3654], "q = (0, 1, 0)": [32, 32, 56, 56, 63, 63, 85, 85, 103, 103, 115, 115, 118, 118, 122, 122, 143, 143, 151, 151, 154, 154, 162, 162, 169, 169, 195, 195, 203, 203, 234, 234, 240, 240, 253, 253, 257, 257, 258, 258, 265, 265, 290, 290, 297, 297, 307, 307, 309, 309, 362, 362, 372, 372, 443, 443, 464, 464, 466, 466, 467, 467, 498, 498, 546, 546, 554, 554, 577, 577, 589, 589, 593, 593, 787, 787, 801, 801, 876, 876, 885, 885, 892, 892, 914, 914, 936, 936, 949, 949, 1539, 1539, 1542, 1542, 3568, 3568, 3580, 3580, 3651, 3651, 3651, 3651], "q = (1/2, 1/2, 1/2)": [35, 39, 53, 61, 63, 71, 76, 88, 91, 98, 103, 113, 114, 120, 124, 126, 131, 131, 138, 145, 158, 158, 161, 164, 177, 178, 193, 203, 216, 222, 228, 231, 239, 241, 243, 244, 249, 254, 260, 268, 270, 272, 281, 287, 293, 295, 301, 312, 316, 318, 363, 364, 369, 374, 416, 421, 454, 464, 467, 468, 475, 489, 490, 499, 550, 559, 564, 568, 571, 581, 582, 589, 590, 605, 798, 799, 808, 812, 830, 854, 873, 887, 890, 893, 894, 899, 920, 935, 958, 1006, 1528, 1540, 1540, 1548, 3569, 3570, 3571, 3573, 3657, 3660, 3661, 3663], "q = (1, 0, 0) ≡ (0, 1, 1)": [37, 37, 54, 54, 70, 70, 75, 75, 100, 100, 114, 114, 122, 122, 129, 129, 145, 145, 149, 149, 151, 151, 154, 154, 169, 169, 195, 195, 213, 213, 230, 230, 242, 242, 245, 245, 257, 257, 258, 258, 264, 264, 284, 284, 301, 301, 308, 308, 322, 322, 363, 363, 369, 369, 444, 444, 457, 457, 472, 472, 475, 475, 481, 481, 548, 548, 551, 551, 582, 582, 585, 585, 600, 600, 787, 787, 801, 801, 882, 882, 885, 885, 901, 901, 904, 904, 919, 919, 960, 960, 1540, 1540, 1541, 1541, 3568, 3568, 3581, 3581, 3651, 3651, 3651, 3651]}, "dispersion_cm-1": {"(ζ, 0, 0)": {"ζ = 0": [0, 0, 0, 45, 57, 60, 62, 89, 100, 102, 104, 107, 108, 111, 112, 129, 130, "…", 3584, 3646, 3654, 3654, 3680], "ζ = 1/2*": [36, 39, 53, 54, 65, 75, 78, 88, 89, 96, 103, 107, 115, 118, 123, "…", 3572, 3656, 3660, 3660, 3671], "ζ = 1": [37, 37, 54, 54, 70, 70, 75, 75, 100, 100, 114, 114, 123, 123, 129, 129, 145, 145, 149, 149, 151, 151, 154, 154, 169, 169, 195, 195, 213, 213, "…", 1541, 1541, 3567, 3567, 3581, 3581, 3651, 3651, 3651, 3651]}, "(0, ζ, 0)": {"ζ = 0": [0, 0, 0, 45, 57, 60, 62, 89, 100, 102, 104, 107, 108, 112, 112, 118, 130, "…", 3584, 3646, 3647, 3654, 3654], "ζ = 1/2*": [26, 35, 45, 49, 61, 71, 72, 87, 94, 94, 105, 113, 116, 118, 122, "…", 3583, 3647, 3648, 3653, 3654], "ζ = 1": [32, 32, 56, 56, 63, 63, 85, 85, 103, 103, 115, 115, 118, 118, 122, 122, 143, 143, 151, 151, 154, 154, 162, 162, 169, 169, 195, 195, 203, 203, "…", 1542, 1542, 3568, 3568, 3580, 3580, 3651, 3651, 3651, 3651]}, "(0, 0, ζ)": {"ζ = 0": [0, 0, 0, 45, 57, 60, 62, 89, 100, 102, 104, 107, 110, 111, 112, 112, 130, "…", 3590, 3646, 3646, 3654, 3654], "ζ = 1/2*": [17, 21, 43, 44, 56, 56, 60, 86, 99, 102, 103, 105, 106, 115, 115, 116, "…", 3585, 3589, 3646, 3646, 3654, 3654], "ζ = 1": [31, 31, 44, 44, 57, 57, 75, 75, 97, 97, 102, 102, 114, 114, 120, 120, 127, 127, 135, 135, 149, 149, 158, 158, 178, 178, 195, 195, 211, 211, "…", 1557, 1557, 3568, 3568, 3587, 3587, 3646, 3646, 3654, 3654]}}, "density_of_states": {"bin_width_cm-1": 200, "percent_of_modes": [27, 26, 19, 2, 13, 1, 0, 4, 0, 0, 0, 0, 0, 0, 0, 0, 0, 4, 4]}, "mean_frequency_cm-1": 687, "mean_frequency_by_element_cm-1": {"U": 146, "H": 1629, "Si": 575, "O": 430}, "debye_temperature_of_the_mean_frequency_K": 1319, "widest_gap_cm-1": 2007, "branch_groups": [{"branches": 50, "range_cm-1": [0, 343], "kinetic_energy_percent": {"O": 70, "U": 22}}, {"branches": 4, "range_cm-1": [357, 380], "kinetic_energy_percent": {"O": 83, "H": 11}}, {"branches": 10, "range_cm-1": [394, 505], "kinetic_energy_percent": {"O": 54, "H": 33, "Si": 12}}, {"branches": 10, "range_cm-1": [542, 621], "kinetic_energy_percent": {"H": 70, "O": 24}}, {"branches": 16, "range_cm-1": [786, 1024], "kinetic_energy_percent": {"O": 81, "Si": 15}}, {"branches": 4, "range_cm-1": [1528, 1560], "kinetic_energy_percent": {"H": 92}}, {"branches": 4, "range_cm-1": [3567, 3590], "kinetic_energy_percent": {"H": 96}}, {"branches": 4, "range_cm-1": [3646, 3680], "kinetic_energy_percent": {"H": 92}}], "zero_point_energy_meV_per_atom": 127.8, "vibrational_free_energy_meV_per_atom": {"50 K": 128, "100 K": 126, "200 K": 116, "298 K": 100, "600 K": 21, "1000 K": -132}, "vibrational_entropy_J_per_K_mol_atoms": {"50 K": 1.8, "100 K": 5.5, "200 K": 12.5, "298 K": 18.4, "600 K": 31.3, "1000 K": 42.1}, "isochoric_heat_capacity_J_per_K_mol_atoms": {"50 K": 3.3, "100 K": 7.5, "200 K": 13.0, "298 K": 16.2, "600 K": 20.3, "1000 K": 22.2}, "isochoric_specific_heat_at_298_K_J_per_g_K": 0.411, "mean_on_site_force_constant_N_per_m": {"U": 754, "H": 273, "Si": 688, "O": 328}, "rms_displacement_along_one_axis_at_298_K_Å": {"U": 0.086, "H": 0.229, "Si": 0.077, "O": 0.123}, "rms_displacement_along_one_axis_at_0_K_Å": {"U": 0.03, "H": 0.162, "Si": 0.041, "O": 0.066}, "rms_displacement_by_axis_at_298_K_Å": {"U": {"a": 0.094, "b": 0.084, "c": 0.079}, "H": {"a": 0.259, "b": 0.228, "c": 0.193}, "Si": {"a": 0.089, "b": 0.069, "c": 0.071}, "O": {"a": 0.125, "b": 0.13, "c": 0.112}}}, "ground_state": {"method": "r²SCAN", "program": "dft", "energy_above_hull_meV_per_atom": 4, "magnetic_order": "none"}, "notes_on_the_results": {"notes": ["The zone's boundary is listed only where a wave doubles the cell. The softest mode there has 68% of its kinetic energy on U and 26% on O, and moves the atoms mostly along a. H moves furthest."]}, "run_times": {"this_property": ["r²SCAN single point, 120 runs: from 13 s (34 atoms, 72 k-points) to 64 s (68 atoms, 36 k-points) on 16 vCPUs (AMD EPYC), summing to 78 min.", "r²SCAN DFPT permittivity and Born charges with their ground state (34 atoms, 45 k-points, 96-point k-mesh for the field's response in a reduced basis): 7.9 min on 16 vCPUs (AMD EPYC).", "phonopy, phonon spectrum and thermal properties from given force constants (34 atoms): 12 s on 4 vCPUs (AMD EPYC).", "phonopy, phonon density of states from given force constants (34 atoms): 6 s on 4 vCPUs (AMD EPYC).", "phonopy, phonon dispersion from given force constants (34 atoms): 2 s on 4 vCPUs (AMD EPYC).", "Together these used 23 vCPU-hours."]}}